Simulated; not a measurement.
{"formula": "Ba2VSi2O8", "space_group": "P4bm", "property": "effective masses", "method": {"name": "r²SCAN+U without spin–orbit coupling or phonons, as the bare bands' conductivity masses, averaged over each edge's carriers at 300 K", "program": "The DFT code and BoltzTraP2 26.3.1"}, "notes": ["A carrier's mass is the harmonic mean over directions.", "The distance to the next band is the least at one k-point, among the states within 0.1 eV of the edge.", "The moments are held in their order, which a real crystal may have lost at 300 K. Another order, even of nearly the same energy, can halve or double a heavy mass.", "Values are capped at 50 mₑ. A heavier mass is only rough, and the interpolation's noise can make it far too light.", "These masses can depend strongly on the U, and with the same U two codes differed by a quarter in one of our tests. Real carriers in such a crystal may hop as small polarons, which are left out.", "Coordinates of k are in the reciprocal axes of the conventional cell.", "The remaining notes are on the crystal's structure and ground state.", "r²SCAN+U can choose the wrong magnetic order, or give one to a crystal that really has none.", "A U can give moments to a compound with one d electron that really has none, as it does the metal SrVO₃, and VO₂, whose ions really pair."], "caution": "Some of these results are doubtful; see the notes after them.", "structure": {"cell": {"a": 8.506, "c": 5.229}, "sites": [["Ba", "4c", 0.1717, 0.6717, 0], ["V", "2a", 0, 0, 0.4609], ["Si", "4c", 0.3704, 0.8704, 0.4777], ["O", "2a", 0, 0, 0.7721], ["O", "2b", 0.5, 0, 0.3657], ["O", "4c", 0.3714, 0.8714, 0.7825], ["O", "8d", 0.0775, 0.2055, 0.3454]], "relaxed_in": "r²SCAN+U (U = 1 eV on V)", "starting_structure": "a measured one from the Crystallography Open Database"}, "values": {"electron_mass_mₑ": "over 50", "electron_masses_by_direction_mₑ": {"in the ab plane": 38, "along c": "over 50"}, "electron_density_of_states_mass_mₑ": 33, "effective_density_of_conduction_states_at_300_K_per_cm3": 4.8e+21, "conduction_bottom_at": "near k = (0.5, 0.5, 0.23)", "distance_to_the_next_conduction_band_of_its_spin_eV": 0.0, "hole_mass_mₑ": 9.5, "hole_masses_by_direction_mₑ": {"in the ab plane": 6.5, "along c": "over 50"}, "hole_density_of_states_mass_mₑ": 9.2, "effective_density_of_valence_states_at_300_K_per_cm3": 7e+20, "valence_top_at": "A", "distance_to_the_next_valence_band_of_its_spin_eV": 1.61}, "ground_state": {"method": "r²SCAN+U", "program": "dft", "energy_above_hull_meV_per_atom": 0, "magnetic_order": "antiferromagnetic", "kind_of_order_is_decided_in_this_method": false}, "notes_on_the_results": {"notes": ["The conduction band comes within 0.02 eV of its bottom at A too.", "Electrons, whose edge lies at a point near k = (0.5, 0.5, 0.23): 37.8 mₑ in the ab plane and 2400 along c, with a harmonic mean of 56. Their band comes within 0.02 eV of that edge at A, where the gap counts as direct. Their density-of-states mass, with all bands and valleys, is 33.4 mₑ. At the edge's own wavevector, the next band of its spin lies 0.01 eV higher. Among the states within 0.1 eV of the edge, that vertical distance falls to zero.", "Holes, whose edge lies at A: 6.45 mₑ in the ab plane and 180 along c, with a harmonic mean of 9.50. Their density-of-states mass, with all bands and valleys, is 9.24 mₑ. At the edge's own wavevector, the next band of its spin lies 1.84 eV lower. Among the states within 0.1 eV of the edge, that vertical distance falls to about 1.61 eV.", "HSE06 puts the conduction bottom at M, so the electrons' masses may differ from these.", "The gap of these bands, 2.42 eV, is well under HSE06's, 4.13, but HSE06 can overstate the gaps of such compounds, so either may be the nearer.", "The remaining notes are on the crystal's structure and ground state.", "The magnetic order is undecided, since the lowest states are too close to rank with confidence.", "The gap depends on the order: in r²SCAN+U and on the same k-points, another state, with a net moment of 1.0 μB per formula unit, has a gap that is 0.10 eV narrower."], "on_the_method": {"known_error": "We have no test on magnets or on bands as narrow as its electrons' and holes', whose masses depend strongly on the functional and the U, and whose real carriers often hop as small polarons."}}, "run_times": {"this_property": ["r²SCAN+U single point with band energies, 5 runs (26 atoms, 90 k-points, spin-polarised): from 37 s (bands at 1 k-point) to 3.5 min (bands at 320 k-points) on 16 vCPUs (AMD EPYC), summing to 8.9 min.", "BoltzTraP2, band interpolation and Boltzmann transport (26 atoms, 6 bands, 128 irreducible k-points): 3 s on 4 vCPUs (AMD EPYC).", "Together these used 2.4 vCPU-hours."]}}